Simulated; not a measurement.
{"formula": "Zr2Ag", "space_group": "C2/m", "property": "Bader charges", "method": {"name": "r²SCAN, with Bader's analysis of the density", "program": "our DFT code", "known_error": "In our tests on over 100 crystals, our DFT code's and VASP's mean charges of an element differed by 0.01 e in the median, and by about 0.3 e at most, in perchlorates, where our DFT code's match a calculation with all the electrons."}, "notes": ["Sites are numbered by element in the order of the structure's list, and are given only where an element's atoms differ by 0.05 e or more.", "A Bader charge is not an oxidation state: in a salt it's usually smaller, and in an alloy it also counts how the atoms share the space.", "Our own script averages the atoms' charges, and gives any maximum of the density on a bond between two like atoms of a non-metal or metalloid to those atoms.", "Electrons between the atoms, as in an electride, count as an atom's unless the density has a maximum there."], "values": {"mean_charges_e": {"Zr": 0.53, "Ag": -1.06}, "charges_of_unlike_sites_e": {"Zr1": 0.49, "Zr2": 0.57}, "mean_basin_volumes_Å3": {"Zr": 20.1, "Ag": 23.4}}, "structure": {"cell": {"a": 12.146, "b": 3.299, "c": 6.578, "beta": 105.01}, "sites": [["Zr", "4i", 0.0206, 0, 0.2656], ["Zr", "4i", 0.3232, 0, 0.3822], ["Ag", "4i", 0.336, 0, 0.9402]], "relaxed_in": "r²SCAN", "starting_structure": "a calculated one from the Alexandria database"}, "ground_state": {"method": "r²SCAN", "program": "our DFT code", "energy_above_hull_meV_per_atom": 81, "magnetic_order": "none"}, "notes_on_the_results": {"notes": ["The remaining notes are on the crystal's structure and ground state.", "The crystal lies 81 meV per atom above another structure of this formula, a measured one (COD 1509570) in space group I4/mmm."]}, "run_times": {"this_property": ["Our DFT code, r²SCAN single point with Bader charges (6 atoms, 768 k-points): 81 s on 4 vCPUs (Intel Xeon)."]}}